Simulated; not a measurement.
{"fragment": "CH2CH2I", "formula": "C2H4I", "covered_by": "PhEt*, 2 in the cell, or 1.3 a nm²", "abbreviations": {"PhEt": "ethylbenzene, C8H10"}, "face": "Ru(0001)", "about": "Part of a network of reactions for the thermal atomic layer deposition of Ru on itself. The slab was cut from the crystal at rev-vdW-DF2's lattice (a = 2.711, c = 4.276 Å), and is 6.4 Å thick, with its lowest 50% of atoms held. In rev-vdW-DF2's tests of this slab with Cl, CO and an adatom, a finer k-mesh than the energies' moved an energy of adsorption by up to 0.01 eV (0.5%), a wider cell (where the site was the same) by 0.01 eV (0.6%), and more held layers by 0.07 eV (3.3%), where the percentages are of those energies' mean size.", "method": "Plane-wave PAW DFT in our DFT code. rev-vdW-DF2 made the structures and vibrations, from starts that learned potentials proposed, and r²SCAN+rVV10, optB88-vdW and RPBE are single points on those structures. optB88-vdW is close kin to rev-vdW-DF2, so their agreement shows little. RPBE has no dispersion, so it binds large fragments too weakly, to the slab and to each other. A star marks what is adsorbed. Energies are electronic, with no zero-point energy unless they say so. PET-MAD ran with D3 dispersion. The slab is Ru100, with its lowest 50 atoms held, in a cell of 1.59 nm² by 25 Å, with a dipole correction. Its k-mesh is 2×2 shifted for structures and 3×3 shifted for energies, which are extrapolated from a Gaussian smearing of 0.2 eV. Each energy had a search for lower electronic states. rev-vdW-DF2's also tested for a magnet, and the other methods have spin only where it found one. In a bond or a structure the slab's atoms are marked (s) and the layer's (l), and z is from the slab's highest atom under the layer alone. Atoms count as bonded within 1.22 times the sum of their covalent radii plus 0.1 Å, and hollows of different stacking aren't told apart. The layer's copies are spectators, and whatever the equation names is added to them. Every structure has that same count, which stay whole on the slab but are arranged anew, and its energy is taken against the layer alone, as its own search arranged it, which needn't be the lowest way. What is added can squeeze the spectators into the rest of a small cell, which can cost more than on a wide face at this coverage. Only a metal atom that is added, bare or in a complex, may bond to spectators, and not if one of its ligands is their like. Any other bond to one counts as another species, and so as another step. Whether such a layer would form, or last at a process's temperature, isn't tested here.", "the_layer_alone_in_rev-vdW-DF2": {"copies_by_their_bonds": {"C to 1 Ru (×5)": 2}}, "known_errors": ["Against 9 binding energies of H, O and small molecules on Ru, Rh and Ir, derived from measurements, the mean absolute error was 0.33 eV (29% of the mean size) in rev-vdW-DF2, 0.49 (43%) in r²SCAN+rVV10, 0.33 (29%) in optB88-vdW and 0.29 (25%) in RPBE. In rev-vdW-DF2, all of them were too strong. RPBE's error is mostly that of NH₃ and two alkanes, which it binds too weakly or not at all. In rev-vdW-DF2, 7 differences between them of over 0.2 eV (0.61 on average) were 25% off, and 100% had the right sign. So rev-vdW-DF2 missed our pass mark (0.2 eV and 25%, with differences under 50% off and 85% right in sign). Trends between faces are barely tested. No measured case had a halogen, a precursor or a large ligand, or was on Mo or a compound.", "That check is of clean faces. Among spectators only two values were checked, water's binding among O on Ru and CO's barrier to burning among O on Rh (with 0.44 of a layer, against the measured 0.5), and the mean absolute error was 0.18 eV (20% of the mean size) in rev-vdW-DF2, 0.33 (37%) in r²SCAN+rVV10, 0.18 (21%) in optB88-vdW and 0.27 (30%) in RPBE. These are too few for a pass.", "A lower arrangement may exist. A fragment that is no step's reactant has seldom had such a start.", "Of 161 random states and tops on covered faces, a search twice as long from another seed found one lower by over 0.1 eV for 29 (18%), by 1.12 eV at most, and only a higher one for 25. It found one for 1 of the 2 that had none.", "In 14 random cases with no spin in the narrower cells, VASP's r²SCAN+rVV10 gave the saddles' heights over their two ends within 0.008 eV of this program's on average (1.0% of their mean size), and 0.04 eV at worst."], "search": "The learned potential PET-MAD relaxed 69 starts, and then 48 changes to the lowest. Some were set aside, as it broke up (33 starts); it bonded to a spectator (4 starts). Another learned potential relaxed the lowest again. DFT relaxed 4 of the proposed structures.", "run_times": ["a search for a fragment's layers with the learned potential PET-MAD (208 atoms): 3,954 s on 16 vCPUs (AMD EPYC).", "anneals by molecular dynamics, and relaxations with a learned potential, and not DFT (136 atoms): 114 s on one shared H100.", "relaxations with a learned potential, and not DFT, 2 runs (136 to 143 atoms): 2 to 4 s each on one shared H100.", "rev-vdW-DF2 relaxation of a slab in our DFT code, 8 runs (136 to 143 atoms): 252 to 2,837 s each on 16 vCPUs (AMD EPYC, Intel Xeon).", "rev-vdW-DF2 single point on a slab in our DFT code, with a search for lower electronic states, 2 runs (136 atoms): 80 to 973 s each on 16 vCPUs (AMD EPYC).", "a search for a fragment's poses with the learned potential PET-MAD (107 atoms): 1,117 s on 16 vCPUs (AMD EPYC).", "a search for a fragment's poses among spectators with the learned potential PET-MAD (143 atoms): 1,113 s on 16 vCPUs (AMD EPYC).", "r²SCAN+rVV10 single point on a slab in our DFT code, with a search for lower electronic states (136 atoms): 437 s on 16 vCPUs (AMD EPYC).", "optB88-vdW single point on a slab in our DFT code, with a search for lower electronic states (136 atoms): 120 s on 16 vCPUs (AMD EPYC).", "RPBE single point on a slab in our DFT code, with a search for lower electronic states (136 atoms): 109 s on 16 vCPUs (AMD EPYC)."]}